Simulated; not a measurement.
{"formula": "CrSbSe3", "space_group": "P2_1/m", "property": "Mössbauer parameters", "of": {"nucleus": "121Sb"}, "method": {"name": "r²SCAN+rVV10", "program": "dft", "known_error": "In our tests its isomer shifts missed 16 measured ones by 0.5 mm/s on average, and its quadrupole couplings missed 83 measured ones of various elements, three of them Sb's, by 10% in the median."}, "notes": ["The parameters are for atoms at rest. Velocities are for the γ ray of 37.13 keV. The coupling is eQVzz, for the ground level's tabulated quadrupole moment Q of −543 mb (Stone, IAEA, INDC(NDS)-0833, 2021).", "The hyperfine field rests on the calculated magnetic order, leaves out its orbital and dipolar parts, and isn't given as a value. At Sb in Pd₂MnSb it was 15% too large (Phys. Rev. C 13, OSTI 7362589).", "The isomer shift is against InSb, from the density at the nucleus by a straight line that is fitted to the measured shifts of 16 sites. In our tests that line put InSb itself at +0.47 mm/s, and not at zero. How well it ranks similar crystals hasn't been tested.", "Spin–orbit coupling is left out, which can move the gradients at and beside Sb. In our tests it moved some heavy elements' by next to nothing, and Bi's in Bi₂Se₃ by over half.", "The gradients are those of the magnetic state, whose order, uneven filling of the orbitals or slight distortion can give a site a gradient or an asymmetry that the structure's symmetry forbids.", "The remaining notes are on the crystal's structure and ground state.", "r²SCAN+rVV10 can choose the wrong magnetic order, or give one to a crystal that really has none."], "caution": "The crystal's structure or ground state is in some doubt; see the notes after the results.", "structure": {"cell": {"a": 6.75, "b": 3.789, "c": 9.477, "beta": 90.03}, "sites": [["Cr", "2e", 0.0733, 0.25, 0.3312], ["Sb", "2e", 0.4179, 0.25, 0.6987], ["Se", "2e", 0.0713, 0.25, 0.8242], ["Se", "2e", 0.3858, 0.25, 0.1601], ["Se", "2e", 0.7942, 0.25, 0.5121]], "relaxed_in": "r²SCAN+rVV10", "starting_structure": "a calculated one from the Alexandria database"}, "values": {"sites": {"Sb": {"isomer_shift_mm_per_s": -5.76, "quadrupole_coupling_mm_per_s": 5.28, "Vzz_1e21_V_per_m2": -12.1, "asymmetry": 0.27, "Vzz_axis": "at 42° to its shortest bond (to Se)", "contact_hyperfine_field_T": null}}}, "ground_state": {"method": "r²SCAN+rVV10", "program": "dft", "energy_above_hull_meV_per_atom": 46, "magnetic_order": "ferromagnetic", "kind_of_order_is_decided_in_this_method": false}, "notes_on_the_results": {"notes": ["At Sb the calculation gives a contact hyperfine field of −69.2 T, counted as positive along the crystal's net spin moment.", "By Löwdin's projections, Sb's valence shell holds 1.87 s and 2.52 p electrons, of which the p orbital along the axis of Vzz holds 0.91 electrons, and the two across it 0.80 each on average. These counts move charge from anions to cations, so they compare only between sites with like neighbours, and to about 0.03 electron. In our tests an imbalance of under 0.2 electron followed the gradient poorly. In a few test crystals an s electron was worth about −19 mm/s of shift, and a p electron +1.", "The remaining notes are on the crystal's structure and ground state.", "The crystal lies 46 meV per atom above another structure of this formula, one from the Materials Project in space group Pnma.", "The magnetic order is undecided, since the lowest states are too close to rank with confidence.", "The gap depends on the order: in r²SCAN+rVV10 and on the same k-points, another state, with opposed spins and no net moment, has a gap that is 0.22 eV wider.", "Calculated moments can open a gap as narrow as this crystal's in one that is really a metal, as r²SCAN's do in TaSe₂, though a real gap may also be wider."]}, "run_times": {"this_property": ["r²SCAN+rVV10 single point with electric field gradients (10 atoms, 160 k-points, spin-polarised): 28 s on 16 vCPUs (AMD EPYC).", "r²SCAN+rVV10 single point (10 atoms, 160 k-points, spin-polarised): 38 s on 16 vCPUs (AMD EPYC).", "Together these used 18 vCPU-minutes."]}}